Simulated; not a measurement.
{"series": "Exchange of hydroxide, oxide or water for C₃H₄O₄, to give W(VI) with 1 × malonate, at a net charge of q", "what_changes": "the net charge q, by protons", "about": "These values are gathered from the members' own records, and the series may have further members that aren't given here. A pair of members is compared in the methods that have both. The methods disagree on it if two put it in opposite orders, each by more than any stated margin, and it's otherwise too close to tell if one is within that margin. Signs are counted likewise. A percentage is null where the mean size is within the margin. Agreement between methods doesn't show that they're right.", "quantities": [{"quantity": "log₁₀ K of exchange, with 12 outer waters", "methods_and_checks": ["Single points in def2-TZVPD and SMD water, with any CCSD(T) in a local approximation (DLPNO) and near its basis limit, on B3LYP-D4's structures and vibrations of the lowest forms that a learned potential proposed, at 25 °C. Any CCSD(T) has ωB97M-V's outer waters. All methods share their arrangements, which scatter by about 6 kJ/mol a solute, so small differences between members may be chance. We found too few measured constants of this sort to check it. As a rough guide, this is the check of our binding constants. Against 553 binding constants that were measured, or follow from measured constants, ωB97M-V's values with 12 outer waters were 2.5 powers of ten off on average (50% of their mean size), with a mean error of +1.8.", "The local approximation can err more for a metal's oxo ions than for other species. On seven such reactions it was within 0.04 eV of canonical CCSD(T) for four, and off by 1.0, 2.2 and 2.3 powers of ten for the rest, the last being for HMnO₄'s pKa with no outer waters, which it puts at −2.0 against the canonical −4.3 (about 50% off)."], "members": [{"member": "q = 0", "note": "[WO₂(OH)₂(H₂O)₂] + C₃H₄O₄ ⇌ [WO₂(C₃H₃O₄)(OH)(H₂O)] + 2 H₂O.", "ωB97M-V": 1.0, "PBE0-D3(BJ)": 1.4, "r²SCAN-D4": 0.1, "CCSD(T)": 1.3}, {"member": "q = −1", "note": "[WO₃(OH)]⁻ + C₃H₄O₄ ⇌ [WO₂(C₃H₂O₄)(OH)(H₂O)]⁻.", "ωB97M-V": 7.1, "PBE0-D3(BJ)": 3.3, "r²SCAN-D4": 5.9, "CCSD(T)": 5.8}, {"member": "q = −2", "note": "[WO₄]²⁻ + C₃H₄O₄ ⇌ [WO₂(C₃H₂O₄)(OH)₂]²⁻.", "ωB97M-V": 7.4, "PBE0-D3(BJ)": 4.1, "r²SCAN-D4": 6.2, "CCSD(T)": 5.7}], "agreement": {"margin": 0.5, "all methods": {"on_each_member's_sign": {"agree": 2, "disagree": 0, "too_close_to_tell": 1}, "on_each_pair's_order": {"agree": 2, "disagree": 0, "too_close_to_tell": 1}}, "PBE0-D3(BJ) against ωB97M-V": {"on_each_member's_sign": {"agree": 3, "disagree": 0}, "on_each_pair's_order": {"agree": 2, "disagree": 0, "too_close_to_tell": 1}, "mean_difference": -2.23, "mean_absolute_difference_as_percent_of_the_mean_size": 48.4, "mean_absolute_difference_in_changes_between_members_as_percent_of_their_mean_size": 65.6}, "r²SCAN-D4 against ωB97M-V": {"on_each_member's_sign": {"agree": 2, "disagree": 0, "too_close_to_tell": 1}, "on_each_pair's_order": {"agree": 2, "disagree": 0, "too_close_to_tell": 1}, "mean_difference": -1.1, "mean_absolute_difference_as_percent_of_the_mean_size": 21.3, "mean_absolute_difference_in_changes_between_members_as_percent_of_their_mean_size": 4.7}, "CCSD(T) against ωB97M-V": {"on_each_member's_sign": {"agree": 3, "disagree": 0}, "on_each_pair's_order": {"agree": 2, "disagree": 0, "too_close_to_tell": 1}, "mean_difference": -0.9, "mean_absolute_difference_as_percent_of_the_mean_size": 21.3, "mean_absolute_difference_in_changes_between_members_as_percent_of_their_mean_size": 31.2}}}, {"quantity": "log₁₀ K of exchange, with no outer waters", "methods_and_checks": ["Single points in def2-TZVPD and SMD water, with any CCSD(T) in a local approximation (DLPNO) and near its basis limit, on B3LYP-D4's structures and vibrations of the lowest forms that a learned potential proposed, at 25 °C. Each species' form was chosen by ωB97M-V, allowing for outer waters, and so needn't be its lowest without them, or in another method. We found too few measured constants of this sort to check it. As a rough guide, this is the check of our binding constants. Against 553 binding constants that were measured, or follow from measured constants, ωB97M-V's values with no outer waters were 9.3 powers of ten off on average (185% of their mean size), with a mean error of +9.3.", "The local approximation can err more for a metal's oxo ions than for other species. On seven such reactions it was within 0.04 eV of canonical CCSD(T) for four, and off by 1.0, 2.2 and 2.3 powers of ten for the rest, the last being for HMnO₄'s pKa with no outer waters, which it puts at −2.0 against the canonical −4.3 (about 50% off)."], "members": [{"member": "q = 0", "note": "[WO₂(OH)₂(H₂O)₂] + C₃H₄O₄ ⇌ [WO₂(C₃H₃O₄)(OH)(H₂O)] + 2 H₂O.", "ωB97M-V": 1.4, "PBE0-D3(BJ)": 1.8, "r²SCAN-D4": 1.4, "LC-ωPBE-D3(BJ)": 2.2, "CCSD(T)": 1.7}, {"member": "q = −1", "note": "[WO₃(OH)]⁻ + C₃H₄O₄ ⇌ [WO₂(C₃H₂O₄)(OH)(H₂O)]⁻.", "ωB97M-V": 4.5, "PBE0-D3(BJ)": 3.3, "r²SCAN-D4": 5.1, "LC-ωPBE-D3(BJ)": 4.8, "CCSD(T)": 3.2}, {"member": "q = −2", "note": "[WO₄]²⁻ + C₃H₄O₄ ⇌ [WO₂(C₃H₂O₄)(OH)₂]²⁻.", "ωB97M-V": 8.7, "PBE0-D3(BJ)": 7.3, "r²SCAN-D4": 9.2, "LC-ωPBE-D3(BJ)": 9.0, "CCSD(T)": 7.1}], "agreement": {"margin": 0.5, "all methods": {"on_each_member's_sign": {"agree": 3, "disagree": 0}, "on_each_pair's_order": {"agree": 3, "disagree": 0}}, "PBE0-D3(BJ) against ωB97M-V": {"on_each_member's_sign": {"agree": 3, "disagree": 0}, "on_each_pair's_order": {"agree": 3, "disagree": 0}, "mean_difference": -0.733, "mean_absolute_difference_as_percent_of_the_mean_size": 20.5, "mean_absolute_difference_in_changes_between_members_as_percent_of_their_mean_size": 24.7}, "r²SCAN-D4 against ωB97M-V": {"on_each_member's_sign": {"agree": 3, "disagree": 0}, "on_each_pair's_order": {"agree": 3, "disagree": 0}, "mean_difference": 0.367, "mean_absolute_difference_as_percent_of_the_mean_size": 7.5, "mean_absolute_difference_in_changes_between_members_as_percent_of_their_mean_size": 8.2}, "LC-ωPBE-D3(BJ) against ωB97M-V": {"on_each_member's_sign": {"agree": 3, "disagree": 0}, "on_each_pair's_order": {"agree": 3, "disagree": 0}, "mean_difference": 0.467, "mean_absolute_difference_as_percent_of_the_mean_size": 9.6, "mean_absolute_difference_in_changes_between_members_as_percent_of_their_mean_size": 6.8}, "CCSD(T) against ωB97M-V": {"on_each_member's_sign": {"agree": 3, "disagree": 0}, "on_each_pair's_order": {"agree": 3, "disagree": 0}, "mean_difference": -0.867, "mean_absolute_difference_as_percent_of_the_mean_size": 21.9, "mean_absolute_difference_in_changes_between_members_as_percent_of_their_mean_size": 26.0}}}, {"quantity": "the product's shortest bond from the centre to that ligand, in Å", "methods_and_checks": ["B3LYP-D4 in C-PCM water, with no outer waters. Each species' form was chosen by ωB97M-V, allowing for outer waters, and so needn't be its lowest without them, or in another method."], "members": [{"member": "q = 0", "note": "In [WO₂(C₃H₃O₄)(OH)(H₂O)].", "B3LYP-D4": 2.017}, {"member": "q = −1", "note": "In [WO₂(C₃H₂O₄)(OH)(H₂O)]⁻.", "B3LYP-D4": 2.035}, {"member": "q = −2", "note": "In [WO₂(C₃H₂O₄)(OH)₂]²⁻.", "B3LYP-D4": 2.206}]}]}